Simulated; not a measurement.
{"formula": "Y4Pt", "space_group": "I4/m", "property": "altermagnetism and spin splitting", "method": {"name": "r²SCAN", "program": "dft", "known_error": "Its classing of a given order agreed with a second analysis for all 137 antiferromagnets in our tests, so it is as sure as the calculated order and structure."}, "notes": ["In the calculated order, spins are opposed in all of the Y–Y pairs at 3.37 Å and in none at 3.62 Å. The real crystal's pattern can be another.", "The values leave out spin–orbit coupling.", "The remaining notes are on the crystal's structure and ground state.", "r²SCAN can give a metal moments that are too large, or that the real one lacks, and can choose the wrong order."], "structure": {"cell": {"a": 8.889, "c": 3.615}, "sites": [["Y", "8h", 0.242, 0.4274, 0], ["Pt", "2a", 0, 0, 0]], "relaxed_in": "r²SCAN", "starting_structure": "a calculated one from the Alexandria database"}, "values": {"is_altermagnet": false, "largest_spin_moment_within_a_sphere_μB": 0.13}, "ground_state": {"method": "r²SCAN", "program": "dft", "energy_above_hull_meV_per_atom": 75, "magnetic_order": "antiferromagnetic"}, "notes_on_the_results": {"notes": ["It isn't an altermagnet, since a translation takes one spin's atoms to the other's, which makes the two spins' bands the same at every k-point. None of the orders that were searched is one."]}}